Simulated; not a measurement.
{"formula": "Cr4Mn", "space_group": "I4/m", "property": "electric field gradients and quadrupole couplings", "method": {"name": "r²SCAN", "program": "dft", "known_error": "In our tests on 74 crystals, none a known magnet or with a U, 83 quadrupole couplings lay typically 10% from the measured ones, but small ones can be far off, and in four salts with nearly degenerate d orbitals Fe's Mössbauer splittings were mostly 1.6 to 3 times too large."}, "notes": ["The gradients are for atoms at rest. Vzz is the tensor's principal value of largest size. A coupling is the size of eQVzz/h, for the isotope's tabulated quadrupole moment Q (Stone, IAEA, INDC(NDS)-0833, 2021).", "The gradients are those of the magnetic state, whose order, uneven filling of the orbitals or slight distortion can give a site a gradient or an asymmetry that the structure's symmetry forbids. Where it makes a site's atoms differ, the largest is given. An NQR line leaves out the hyperfine field of that order, which would split it.", "The remaining notes are on the crystal's structure and ground state.", "r²SCAN puts the magnetic metals Cr, Fe and Co too low in energy beside many of their compounds, so one that has been made can seem unstable, most of all where that element is among its competing phases.", "r²SCAN can give a metal moments that are too large, or that the real one lacks, and can choose the wrong order.", "r²SCAN's large moments on Cr made several metals' volumes over 5% too large in our tests."], "caution": "Some of these results are doubtful; see the notes after them.", "structure": {"cell": {"a": 6.713, "c": 2.981}, "sites": [["Cr", "8h", 0.1987, 0.4001, 0], ["Mn", "2a", 0, 0, 0]], "relaxed_in": "r²SCAN", "starting_structure": "a calculated one from the Alexandria database"}, "values": {"sites": {"Cr": {"Vzz_1e21_V_per_m2": 0.31, "asymmetry": 0.95, "isotope": "53Cr", "quadrupole_coupling_size_MHz": 1.12, "highest_NQR_line_MHz": 0.641}, "Mn": {"Vzz_1e21_V_per_m2": 0.99, "asymmetry": 0.0, "Vzz_axis": "along c", "isotope": "55Mn", "quadrupole_coupling_size_MHz": 7.88, "highest_NQR_line_MHz": 2.36}}}, "ground_state": {"method": "r²SCAN", "program": "dft", "energy_above_hull_meV_per_atom": 35, "magnetic_order": "antiferromagnetic"}, "notes_on_the_results": {"notes": ["By Löwdin's projections, Mn's d orbitals hold 5.58 electrons, and dxy + dx²−y² − (dxz + dyz)/2 − dz² is +0.01, with z along the axis of Vzz. These counts move charge from anions to cations, so they compare only between sites with like neighbours, and to about 0.03 electron. A positive imbalance makes Vzz more positive, but uneven p orbitals, which aren't counted, often outweigh it.", "At Cr, a coarser mesh of k-points may change the gradient by up to a quarter, or by 0.04 × 10²¹ V/m² where it is small.", "Where the asymmetry is near 1, Vzz's sign and axis say little."]}, "run_times": {"this_property": ["r²SCAN single point with electric field gradients, 2 runs (10 atoms, spin-polarised): 36 s (1,372 k-points) and 61 s (2,736 k-points) on 16 vCPUs (AMD EPYC).", "r²SCAN single point (10 atoms, 640 k-points, spin-polarised): 24 s on 16 vCPUs (AMD EPYC).", "Together these used 32 vCPU-minutes."]}}